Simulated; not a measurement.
{"formula": "BaV2O6", "space_group": "C222", "property": "electric field gradients and quadrupole couplings", "method": {"name": "r²SCAN", "program": "dft", "known_error": "In our tests on 74 crystals, 83 quadrupole couplings of various elements lay typically 10% from the measured ones, and within 25% four times in five, though small ones can be far off."}, "notes": ["The gradients are for atoms at rest. Vzz is the tensor's principal value of largest size. A coupling is the size of eQVzz/h, for the isotope's tabulated quadrupole moment Q (Stone, IAEA, INDC(NDS)-0833, 2021). A site's number counts its element's sites in the structure's order.", "The remaining notes are on the crystal's structure and ground state.", "In our tests on thirteen oxides of pentavalent V, the gap in r²SCAN was from 13% narrower than the measured one to 30% wider, and more often wider."], "caution": "The crystal's structure or ground state is in some doubt; see the notes after the results.", "structure": {"cell": {"a": 8.479, "b": 12.665, "c": 7.929}, "sites": [["Ba", "2a", 0, 0, 0], ["Ba", "4h", 0, 0.1638, 0.5], ["V", "4k", 0.25, 0.25, 0.9345], ["V", "8l", 0.176, 0.4265, 0.2599], ["O", "4j", 0, 0.5, 0.2469], ["O", "8l", 0.094, 0.2257, 0.8178], ["O", "8l", 0.1671, 0.0009, 0.7005], ["O", "8l", 0.1686, 0.3401, 0.4122], ["O", "8l", 0.2242, 0.3668, 0.0613]], "relaxed_in": "r²SCAN", "starting_structure": "a calculated one from the Materials Project"}, "values": {"sites": {"Ba1": {"Vzz_1e21_V_per_m2": 12.3, "asymmetry": 0.64, "isotope": "137Ba", "quadrupole_coupling_size_MHz": 69.9, "highest_NQR_line_MHz": 37.3}, "Ba2": {"Vzz_1e21_V_per_m2": 2.51, "asymmetry": 0.25, "isotope": "137Ba", "quadrupole_coupling_size_MHz": 14.3, "highest_NQR_line_MHz": 7.24}, "V1": {"Vzz_1e21_V_per_m2": -5.13, "asymmetry": 0.16, "Vzz_axis": "at 35° to its shortest bond (to O)", "isotope": "51V", "quadrupole_coupling_size_MHz": 6.45, "highest_NQR_line_MHz": 1.38}, "V2": {"Vzz_1e21_V_per_m2": 3.24, "asymmetry": 0.09, "Vzz_axis": "at 85° to its shortest bond (to O)", "isotope": "51V", "quadrupole_coupling_size_MHz": 4.07, "highest_NQR_line_MHz": 0.871}, "O1": {"Vzz_1e21_V_per_m2": 4.05, "asymmetry": 0.61, "isotope": "17O", "quadrupole_coupling_size_MHz": 2.51, "highest_NQR_line_MHz": 0.708}, "O2": {"Vzz_1e21_V_per_m2": -3.11, "asymmetry": 0.24, "isotope": "17O", "quadrupole_coupling_size_MHz": 1.92, "highest_NQR_line_MHz": 0.571}, "O3": {"Vzz_1e21_V_per_m2": -2.41, "asymmetry": 0.17, "isotope": "17O", "quadrupole_coupling_size_MHz": 1.49, "highest_NQR_line_MHz": 0.446}, "O4": {"Vzz_1e21_V_per_m2": -2.23, "asymmetry": 0.47, "isotope": "17O", "quadrupole_coupling_size_MHz": 1.38, "highest_NQR_line_MHz": 0.397}, "O5": {"Vzz_1e21_V_per_m2": 4.31, "asymmetry": 0.43, "isotope": "17O", "quadrupole_coupling_size_MHz": 2.67, "highest_NQR_line_MHz": 0.774}}}, "ground_state": {"method": "r²SCAN", "program": "dft", "energy_above_hull_meV_per_atom": 0, "magnetic_order": "none"}, "notes_on_the_results": {"notes": ["By Löwdin's projections, V1's d orbitals hold 3.26 electrons, and dxy + dx²−y² − (dxz + dyz)/2 − dz² is −0.22, with z along the axis of Vzz; V2's d orbitals hold 3.28 electrons, and dxy + dx²−y² − (dxz + dyz)/2 − dz² is +0.11, with z along the axis of Vzz. These counts move charge from anions to cations, so they compare only between sites with like neighbours, and to about 0.03 electron. A positive imbalance makes Vzz more positive, but uneven p orbitals, which aren't counted, often outweigh it.", "The remaining notes are on the crystal's structure and ground state.", "Only estimates put some other structures of this formula higher, so one may still be lower. They rest partly on a stored DFT result in the DFT code's r²SCAN+rVV10, shifted by a fit to the scale of the DFT code's r²SCAN, and partly on a structure that a learned potential relaxed, and DFT didn't."]}, "run_times": {"this_property": ["r²SCAN single point with electric field gradients (27 atoms, 90 k-points): 15 s on 16 vCPUs (AMD EPYC).", "r²SCAN single point (27 atoms, 90 k-points): 15 s on 16 vCPUs (AMD EPYC).", "Together these used 8.0 vCPU-minutes."]}}